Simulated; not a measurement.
{"formula": "Ru5Ir", "space_group": "P-62m", "property": "electric field gradients and quadrupole couplings", "method": {"name": "r²SCAN", "program": "dft", "known_error": "These runs use's own PAW data, which differ from the ground state's."}, "notes": ["The gradients are for atoms at rest. Vzz is the tensor's principal value of largest size. A coupling is the size of eQVzz/h, for the isotope's tabulated quadrupole moment Q (Stone, IAEA, INDC(NDS)-0833, 2021). A site's number counts its element's sites in the structure's order.", "Spin–orbit coupling is left out, which can move the gradients at and beside Ir. In our tests it moved some heavy elements' by next to nothing, and Bi's in Bi₂Se₃ by over half."], "caution": "Some of these results are doubtful; see the notes after them.", "structure": {"cell": {"a": 4.693, "c": 4.278}, "sites": [["Ru", "2c", "1/3", "2/3", 0], ["Ru", "3g", 0.3353, 0, 0.5], ["Ir", "1a", 0, 0, 0]], "relaxed_in": "r²SCAN", "starting_structure": "a calculated one from the Alexandria database"}, "values": {"sites": {"Ru1": {"Vzz_1e21_V_per_m2": -0.75, "asymmetry": 0.0, "isotope": "101Ru", "quadrupole_coupling_size_MHz": 8.3, "highest_NQR_line_MHz": 2.49}, "Ru2": {"Vzz_1e21_V_per_m2": -0.91, "asymmetry": 0.22, "isotope": "101Ru", "quadrupole_coupling_size_MHz": 10.1, "highest_NQR_line_MHz": 3.01}, "Ir": {"Vzz_1e21_V_per_m2": -1.8, "asymmetry": 0.0, "Vzz_axis": "along c", "isotope": "191Ir", "quadrupole_coupling_size_MHz": 35.6, "highest_NQR_line_MHz": 17.8}}}, "ground_state": {"method": "r²SCAN", "program": "dft", "energy_above_hull_meV_per_atom": 0, "magnetic_order": "none"}, "notes_on_the_results": {"notes": ["By Löwdin's projections in the DFT code, Ir's d orbitals hold 7.79 electrons, and dxy + dx²−y² − (dxz + dyz)/2 − dz² is +0.04, with z along the axis of Vzz. These counts move charge from anions to cations, so they compare only between sites with like neighbours, and to about 0.03 electron. A positive imbalance makes Vzz more positive, but uneven p orbitals, which aren't counted, often outweigh it.", "The gradient at Ir is less sure than the known error says.", "At Ru1 and Ru2, a coarser mesh of k-points may change the gradient by up to a quarter, or by 0.04 × 10²¹ V/m² where it is small."]}, "run_times": {"this_property": ["r²SCAN single point with electric field gradients (6 atoms, 5,700 k-points): 92 s on 4 vCPUs (Intel Xeon).", "r²SCAN single point with electric field gradients on a coarser k-mesh as a check (6 atoms, 2,940 k-points): 44 s on 4 vCPUs (Intel Xeon).", "r²SCAN single point (6 atoms, 1,452 k-points): 21 s on 4 vCPUs (AMD EPYC).", "Together these used 10 vCPU-minutes."]}}